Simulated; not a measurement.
{"material": "amorphous SiO₂/largely crystalline HfO₂ with an oxide layer of 50% Al and 50% Mg, at 3.6×10¹⁴ cations/cm²", "family": "thinner and thicker dipole layers between amorphous silica and largely crystalline hafnia", "design": {"dopant": "Mg", "codopant": "Al", "share": 50, "cations": 4}, "added_cations_1e14_per_cm2": {"Al": 1.81, "Mg": 1.81}, "method": "Learned potentials made this structure. NEP89 quenched the two films, and PET-MAD relaxed them, and then, with every mass set to 25 u, melted the middle of the stack at 5000 K, held it at 3200 K for 4.5 ps, cooled it to 1400 K in 9 ps and then to 100 K, and relaxed it. r²SCAN at 500 eV (PAW, Γ point, dipole correction) then relaxed it for up to 12 steps, towards 0.12 eV/Å. Atoms tagged 0 stayed where the potentials put them, and those tagged 2 moved as one body. The undoped stacks' and crystalline oxides' values were calculated beforehand in the DFT code, with the same PAW files. A threshold shift is the vacuum step of a blank, which is the same stack with a layer of HfO₂, less this stack's. The blank's layer has as many cations as this one. What HSE06 adds to the blank is taken from a blank with eight. No cell was tested for whether bonds still join the silica to the hafnia.", "check_against_measurements": "At this dose the method failed its check. With La, Al and Y, mean shifts from the blank were 0.165 V off, where predicting no shift gives 0.166, though the three came out in the measured order. From the stack with no layer, which wasn't the check's zero, they were 0.05 V off. The measured values were interpolated or scaled from other doses, and the other elements and quantities are unchecked at this one. Measured with Al alone, in other stacks: +40 mV for each 10¹⁴/cm² (Suarez-Segovia et al., IEEE Electron Device Letters), and +0.12 V for 0.56 nm of its oxide (Zheng et al., IEEE Transactions on Electron Devices, 2022). Measured with Mg alone, in other stacks: −0.2 V (Ritzenthaler et al., ICICDT 2015) and −0.5 V (Sato et al., VLSI Symposium 2008), both at unknown doses.", "limits": "There is no silicon channel, gate metal or fixed charge, and the layer was put at the interface by hand. The potentials have no explicit long-range electrostatics. PET-MAD's energies favour large dipoles more than r²SCAN's do, so it probably exaggerates differences between layers. The slab's free faces can set its gap. The melt's height is fixed by an assumed volume for each oxide, which the added thickness mostly repeats.", "note": "This is one small glass. Its step scatters from glass to glass by 0.6 to 1.2 V, depending on the layer, so only the mean of many is a prediction. A state's shares are as the DFT code divides it among the atoms, and another division would give other shares.", "zero_of_the_shifts": "The blank only adds HfO₂ to HfO₂, which should shift nothing, yet its vacuum step lies 0.21 ± 0.05 V from that of the stack with no layer, for an unknown cause. So the zero of these shifts is unsure by about that much, and those from the blank were mostly more negative than the measured ones. This layer's mean shift is negative from the blank and positive from the stack with no layer, so the calculation doesn't show which way it moves a threshold.", "threshold_shift_of_all_cells_V": {"mean": -0.054, "standard_error": 0.075, "cells": 126, "mean_from_the_stack_with_no_layer": 0.156}, "r2SCAN": {"vacuum_step_hafnia_less_silica_eV": -1.787, "slab_gap_eV": 3.764, "highest_filled_state_shares": {"Si": 0.0, "O": 0.94, "Hf": 0.05, "Mg": 0.0, "Al": 0.01}, "lowest_empty_state_shares": {"Si": 0.0, "O": 0.4, "Hf": 0.6, "Mg": 0.0, "Al": 0.0}, "threshold_shift_V": -0.033, "largest_force_left_eV_per_angstrom": 0.1, "dopants": {"Al": {"effective_coordination_number": 4.76, "oxygen_bond_angstrom": 1.857, "share_of_its_oxygens_on_Si": 0.3, "share_of_its_oxygens_on_Hf": 0.9}, "Mg": {"effective_coordination_number": 4.21, "oxygen_bond_angstrom": 2.001, "share_of_its_oxygens_on_Si": 0.78, "share_of_its_oxygens_on_Hf": 0.78}}, "Si_O_Si_bridges": 41, "oxygens_on_one_Si": 14, "O_O_bonds": 0}, "structure_from_the_learned_potentials": {"cell_angstrom": [10.5, 10.5, 27.0], "elements": "Si Si Si O O O O O Si O O O O O O O O O Si O Si O O O Si O O O O O Si O Si O O Si Si O Si Si Si O O O Si O O O Si O O Si O Si Si O O O O O O O O Si O O O Si Si O Si Si Hf O O Hf Hf O Hf O O O O O O Hf O Hf O Hf Hf O O Hf Hf O O O O Hf O O Hf O O O O Hf Hf Hf O Hf O O O O O Hf O O O O O Hf O Hf Hf O Hf O O O Hf O Hf O O O O O Hf O O O O Mg O O O O Al Mg Al", "tags": "101000110010010110110100101010110101100011110110011011010001100101011000122122212221121222221212122211121121112211112121112121221111222221211121111111111", "positions_angstrom": [[4.384, 7.056, 10.908], [5.356, 6.507, 5.669], [5.181, 2.668, 8.672], [4.18, 5.397, 5.508], [1.628, 4.806, 5.437], [1.114, 8.47, 7.603], [4.418, 2.574, 10.082], [2.731, 1.245, 14.253], [8.049, 5.33, 5.881], [6.78, 2.412, 8.334], [8.92, 1.607, 13.276], [6.089, 2.103, 5.817], [2.906, 4.525, 7.733], [2.378, 3.085, 11.918], [0.042, 10.028, 5.805], [9.453, 3.835, 11.779], [5.333, 6.69, 12.162], [6.75, 5.894, 5.076], [3.812, 5.366, 8.739], [6.774, 1.066, 14.714], [1.043, 8.726, 6.011], [5.314, 7.783, 9.725], [2.514, 9.02, 5.452], [9.442, 9.755, 8.137], [0.63, 2.068, 9.18], [4.476, 9.098, 7.355], [3.795, 0.86, 11.732], [7.927, 3.803, 6.39], [1.796, 9.952, 12.495], [8.487, 1.21, 6.586], [9.713, 3.698, 10.169], [1.977, 1.469, 9.849], [0.017, 8.71, 8.761], [2.378, 7.545, 14.176], [3.513, 2.834, 5.796], [3.095, 2.098, 10.911], [8.925, 3.23, 13.192], [0.571, 7.324, 5.351], [4.574, 1.642, 6.169], [4.758, 7.742, 8.189], [3.128, 0.218, 13.024], [9.592, 2.072, 9.866], [8.004, 2.951, 16.449], [8.151, 9.637, 13.787], [0.358, 5.767, 5.79], [0.726, 3.707, 9.497], [0.872, 9.199, 10.059], [5.62, 6.753, 7.252], [9.351, 6.058, 8.316], [3.819, 5.604, 10.347], [8.926, 4.892, 9.397], [4.083, 9.208, 5.775], [5.126, 4.33, 8.45], [0.886, 7.219, 13.653], [9.804, 0.37, 7.009], [9.687, 7.384, 9.159], [4.896, 7.964, 5.05], [0.142, 5.61, 7.411], [4.504, 1.344, 7.773], [7.478, 3.872, 13.608], [2.712, 3.885, 14.972], [0.369, 1.413, 7.713], [4.37, 0.25, 5.351], [3.619, 2.53, 14.774], [9.456, 5.36, 5.054], [0.65, 7.71, 12.141], [3.315, 7.041, 8.356], [1.654, 8.741, 11.4], [8.311, 0.626, 14.422], [8.207, 6.273, 7.202], [3.06, 4.377, 6.109], [7.349, 2.369, 6.798], [6.525, 5.936, 13.587], [9.918, 5.145, 21.894], [6.421, 7.952, 21.949], [6.438, 7.584, 16.741], [1.171, 9.103, 21.518], [9.92, 10.395, 21.895], [8.169, 3.852, 21.523], [9.064, 0.648, 15.886], [1.17, 7.633, 20.128], [1.168, 5.108, 19.936], [2.918, 5.145, 21.889], [6.518, 7.742, 14.568], [4.355, 7.071, 16.239], [2.92, 1.269, 20.419], [9.823, 6.521, 18.344], [8.172, 9.102, 21.522], [6.417, 2.702, 21.95], [6.419, 1.266, 20.425], [1.169, 3.853, 21.517], [8.167, 2.381, 20.136], [6.096, 4.054, 17.406], [2.92, 6.519, 20.419], [8.045, 4.801, 17.766], [4.678, 10.358, 19.937], [10.369, 9.287, 17.823], [2.921, 7.955, 21.945], [4.675, 5.109, 19.938], [4.67, 3.853, 21.52], [10.029, 3.604, 14.343], [10.28, 7.758, 14.751], [3.455, 8.633, 15.379], [8.17, 7.632, 20.133], [8.492, 6.403, 13.714], [4.161, 9.656, 13.706], [8.169, 5.106, 19.939], [9.889, 5.452, 15.297], [6.312, 3.126, 15.284], [4.952, 10.404, 17.866], [4.672, 7.633, 20.131], [9.917, 1.267, 20.422], [3.051, 4.096, 17.742], [9.765, 1.253, 18.252], [8.055, 5.981, 16.177], [6.655, 6.401, 18.297], [8.169, 10.356, 19.94], [8.533, 10.037, 17.687], [6.419, 5.143, 21.896], [8.179, 8.613, 16.285], [3.167, 1.103, 18.303], [4.883, 2.724, 13.838], [1.168, 10.358, 19.935], [1.248, 0.444, 17.69], [9.923, 7.954, 21.945], [3.014, 5.492, 16.443], [4.673, 9.103, 21.52], [1.167, 2.382, 20.128], [0.91, 7.481, 17.808], [6.569, 9.185, 18.12], [6.136, 1.37, 18.267], [2.692, 6.702, 18.244], [6.421, 6.516, 20.423], [4.67, 2.383, 20.13], [9.919, 6.518, 20.421], [6.42, 10.393, 21.898], [2.921, 10.395, 21.888], [9.922, 4.212, 16.984], [2.918, 2.705, 21.943], [1.144, 6.164, 16.264], [4.615, 3.083, 18.11], [5.169, 9.533, 16.082], [9.92, 2.704, 21.947], [5.56, 5.03, 15.006], [3.119, 8.055, 11.193], [1.462, 3.871, 13.357], [4.472, 2.214, 16.217], [2.285, 9.326, 16.832], [0.738, 5.624, 13.679], [0.916, 1.795, 16.413], [9.733, 2.39, 16.627], [6.061, 9.749, 14.225], [8.484, 8.05, 14.544]]}, "structure_after_r2SCAN": {"cell_angstrom": [10.5, 10.5, 27.0], "elements": "Si Si Si O O O O O Si O O O O O O O O O Si O Si O O O Si O O O O O Si O Si O O Si Si O Si Si Si O O O Si O O O Si O O Si O Si Si O O O O O O O O Si O O O Si Si O Si Si Hf O O Hf Hf O Hf O O O O O O Hf O Hf O Hf Hf O O Hf Hf O O O O Hf O O Hf O O O O Hf Hf Hf O Hf O O O O O Hf O O O O O Hf O Hf Hf O Hf O O O Hf O Hf O O O O O Hf O O O O Mg O O O O Al Mg Al", "tags": "101000110010010110110100101010110101100011110110011011010001100101011000122122212221121222221212122211121121112211112121112121221111222221211121111111111", "positions_angstrom": [[4.366, 7.023, 10.897], [5.356, 6.507, 5.669], [5.185, 2.661, 8.671], [4.18, 5.397, 5.508], [1.628, 4.806, 5.437], [1.114, 8.47, 7.603], [4.457, 2.536, 10.092], [2.731, 1.133, 14.167], [8.049, 5.33, 5.881], [6.78, 2.412, 8.334], [8.938, 1.461, 13.177], [6.089, 2.103, 5.817], [2.906, 4.525, 7.733], [2.393, 2.978, 11.89], [0.042, 10.028, 5.805], [9.473, 3.768, 11.751], [5.308, 6.633, 12.144], [6.75, 5.894, 5.076], [3.812, 5.365, 8.728], [6.775, 0.914, 14.575], [1.043, 8.726, 6.011], [5.3, 7.768, 9.729], [2.514, 9.02, 5.452], [9.442, 9.755, 8.137], [0.652, 2.056, 9.168], [4.476, 9.098, 7.355], [3.778, 0.731, 11.643], [7.927, 3.803, 6.39], [1.762, 9.868, 12.478], [8.487, 1.21, 6.586], [9.731, 3.678, 10.142], [2.005, 1.436, 9.786], [0.017, 8.71, 8.761], [2.35, 7.414, 14.093], [3.513, 2.834, 5.796], [3.121, 2.019, 10.869], [8.932, 3.086, 13.122], [0.571, 7.324, 5.351], [4.574, 1.642, 6.169], [4.758, 7.742, 8.189], [3.124, 0.105, 12.948], [9.614, 2.052, 9.846], [8.008, 2.76, 16.336], [8.16, 9.468, 13.685], [0.358, 5.767, 5.79], [0.745, 3.692, 9.482], [0.859, 9.195, 10.056], [5.62, 6.753, 7.252], [9.351, 6.058, 8.316], [3.804, 5.577, 10.331], [8.939, 4.878, 9.39], [4.083, 9.208, 5.775], [5.121, 4.318, 8.448], [0.857, 7.084, 13.581], [9.804, 0.37, 7.009], [9.686, 7.382, 9.157], [4.896, 7.964, 5.05], [0.142, 5.61, 7.411], [4.504, 1.344, 7.773], [7.477, 3.702, 13.528], [2.708, 3.765, 14.893], [0.369, 1.413, 7.713], [4.37, 0.25, 5.351], [3.615, 2.414, 14.672], [9.456, 5.36, 5.054], [0.608, 7.622, 12.087], [3.315, 7.041, 8.356], [1.618, 8.671, 11.379], [8.312, 0.463, 14.302], [8.207, 6.273, 7.202], [3.06, 4.377, 6.109], [7.349, 2.369, 6.798], [6.522, 5.761, 13.49], [9.905, 4.871, 21.801], [6.408, 7.678, 21.856], [6.444, 7.336, 16.642], [1.158, 8.829, 21.425], [9.907, 10.121, 21.802], [8.156, 3.579, 21.43], [9.038, 0.468, 15.783], [1.157, 7.359, 20.034], [1.155, 4.835, 19.843], [2.905, 4.872, 21.796], [6.528, 7.562, 14.473], [4.35, 6.906, 16.15], [2.907, 0.996, 20.326], [9.827, 6.313, 18.259], [8.159, 8.828, 21.429], [6.404, 2.429, 21.857], [6.406, 0.992, 20.332], [1.156, 3.579, 21.424], [8.154, 2.108, 20.043], [6.098, 3.799, 17.344], [2.907, 6.245, 20.326], [8.031, 4.573, 17.675], [4.665, 10.085, 19.844], [10.357, 9.09, 17.689], [2.908, 7.682, 21.852], [4.662, 4.836, 19.845], [4.657, 3.579, 21.427], [10.032, 3.442, 14.281], [10.257, 7.6, 14.693], [3.469, 8.471, 15.274], [8.157, 7.358, 20.04], [8.489, 6.218, 13.657], [4.154, 9.531, 13.612], [8.156, 4.832, 19.846], [9.883, 5.283, 15.235], [6.304, 2.951, 15.196], [4.932, 10.139, 17.773], [4.659, 7.36, 20.038], [9.904, 0.993, 20.329], [3.071, 3.901, 17.652], [9.747, 1.043, 18.155], [8.062, 5.803, 16.125], [6.633, 6.154, 18.208], [8.156, 10.083, 19.847], [8.507, 9.833, 17.571], [6.406, 4.869, 21.803], [8.159, 8.428, 16.182], [3.161, 0.887, 18.213], [4.876, 2.63, 13.733], [1.155, 10.084, 19.842], [1.24, 0.237, 17.584], [9.91, 7.681, 21.852], [3.016, 5.32, 16.382], [4.66, 8.829, 21.427], [1.154, 2.108, 20.035], [0.902, 7.287, 17.737], [6.538, 8.924, 18.033], [6.116, 1.101, 18.166], [2.692, 6.495, 18.162], [6.408, 6.243, 20.33], [4.657, 2.11, 20.037], [9.906, 6.244, 20.328], [6.407, 10.119, 21.805], [2.908, 10.122, 21.795], [9.917, 4.008, 16.908], [2.905, 2.431, 21.85], [1.14, 5.986, 16.191], [4.597, 2.844, 18.026], [5.187, 9.371, 15.956], [9.907, 2.431, 21.854], [5.612, 4.896, 14.968], [3.088, 8.003, 11.176], [1.44, 3.751, 13.294], [4.46, 2.062, 16.102], [2.332, 9.141, 16.756], [0.709, 5.493, 13.597], [0.902, 1.582, 16.313], [9.726, 2.188, 16.532], [6.068, 9.58, 14.109], [8.469, 7.879, 14.444]]}, "run_times": ["melt and quench of 2 cells with the learned potential PET-MAD, 64 runs (153 atoms): 1,910 to 5,342 s each on 4 vCPUs (AMD EPYC, Intel Xeon).", "r²SCAN relaxation, 128 runs (153 atoms): 105 to 599 s each on 16 vCPUs (AMD EPYC, Intel Xeon).", "HSE06 single point, 3 runs (153 atoms): 315 to 392 s each on 16 vCPUs (AMD EPYC)."]}